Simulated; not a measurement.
{"formula": "Pr", "space_group": "P6_3/mmc", "property": "electric field gradients and quadrupole couplings", "method": {"name": "r²SCAN", "program": "our DFT code", "known_error": "In our tests on 74 crystals, none a known magnet or with a U, 83 quadrupole couplings lay typically 10% from the measured ones, but small ones can be far off, and in four salts with nearly degenerate d orbitals Fe's Mössbauer splittings were mostly 1.6 to 3 times too large."}, "notes": ["The gradients are for atoms at rest. Vzz is the tensor's principal value of largest size, in 10²¹ V/m², and η its asymmetry.", "In our tests on five metals of lanthanides with 4f in the core, each relaxed in both codes, our DFT code's and VASP's gradients at atoms other than the lanthanide and Pt differed by up to a quarter, and small ones and their asymmetries by more.", "The remaining notes are on the crystal's structure and ground state.", "Pr is calculated as trivalent, with its 4f electrons held in the core, so their moment and levels are left out. Its PAW file is pslibrary's, regenerated with an added f projector that was set by agreement with VASP."], "caution": "Some of these results are doubtful; see the notes after them.", "values": {"sites": null}, "structure": {"cell": {"a": 3.768, "c": 6.089}, "sites": [["Pr", "2c", "1/3", "2/3", 0.25]], "relaxed_in": "r²SCAN", "starting_structure": "a calculated one from the Materials Project"}, "ground_state": {"method": "r²SCAN", "program": "our DFT code", "energy_above_hull_meV_per_atom": 26, "magnetic_order_without_4f_moments": "ferromagnetic"}, "notes_on_the_results": {"notes": ["The run for the nuclei lost most of the crystal's weak moments, so its values aren't those of the magnetic state.", "At Pr, Vzz = +1.78 along c and η = 0.00.", "Nothing at Pr counts as a value, since the 4f electrons are frozen as a round shell, which leaves out their own gradient.", "The remaining notes are on the crystal's structure and ground state.", "The crystal's relaxation began in space group Cmcm with 2 atoms in the primitive cell, and ended within 0.03 Å of the higher symmetry of space group P6_3/mmc.", "Another structure of this formula, a measured one (COD 9008527) in space group P6_3/mmc too but with its atoms arranged differently, lies 26 meV per atom below the crystal.", "DFT often gives a metal weak moments, outside its 4f shells, that the real one lacks, so this one's may not be real. In the real crystal, ordered 4f spins can induce such weak moments, and set their order."]}, "run_times": {"this_property": ["Our DFT code, r²SCAN single point with electric field gradients, 2 runs (2 atoms, spin-polarised): 31 s (5,808 k-points) and 72 s (14,256 k-points) on 16 vCPUs (AMD EPYC)."]}}